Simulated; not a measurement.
{"fragment": "Si2", "formula": "Si2", "face": "θ-CuAl₂(001)", "about": "Part of a survey of atoms and small clusters of C, B, Si and P, some with N or O, which a precursor or co-reactant might leave in the thermal atomic layer deposition of CuAl2 on itself. The slab was cut from the crystal at rev-vdW-DF2's lattice (a = 6.044, c = 4.870 Å), and is 7.1 Å thick, with its lowest 55% of atoms held and Al outermost. In rev-vdW-DF2 it had the lowest surface energy of 29 endings of 9 low-index faces that aren't polar, each in its smallest cell, at chemical potentials midway between those of the film's equilibria with its two neighbouring solids. In rev-vdW-DF2's tests of this slab with Cl, CO and an adatom, a finer k-mesh than the energies' moved an energy of adsorption by up to 0.07 eV (5.8%), a wider cell (where the site was the same) by 0.02 eV (1.8%), and more held layers by 0.10 eV (8.0%), where the percentages are of those energies' mean size. The film is taken to be this form of the crystal, though it may grow in another, or be amorphous.", "method": "Plane-wave PAW DFT. rev-vdW-DF2 made the structures and vibrations, from starts that learned potentials proposed, and r²SCAN+rVV10, optB88-vdW and RPBE are single points on those structures. optB88-vdW is close kin to rev-vdW-DF2, so their agreement shows little, and RPBE has no dispersion, so it binds large fragments too weakly. A star marks what is adsorbed. Each fragment is alone in its cell on a clean face, where a film that grows is crowded and rough. Energies are electronic, with no zero-point energy unless they say so. The slab is Al64Cu24, with its lowest 48 atoms held, in a cell of 1.46 nm² by 22.5 Å, with a dipole correction. Its k-mesh is 3×3 for structures and 3×3 for energies, which are extrapolated from a Gaussian smearing of 0.2 eV. Each energy had a search for lower electronic states. rev-vdW-DF2's also tested for a magnet, and the other methods have spin only where it found one. Free molecules and solids were relaxed in rev-vdW-DF2 too, in cells and meshes of their own, and each method has one cutoff for them and the slab. Atoms count as bonded within 1.22 times the sum of their covalent radii plus 0.1 Å, and hollows of different stacking aren't told apart. Wavenumbers are with the slab held still, so by the reduced mass the stretch of a bond to one of its atoms is too low, by up to about half where that atom is much the lighter.", "search": "The learned potential PET-MAD relaxed 40 starts, which were made by docking it at random sites. It then tried 16 changes to the lowest. Another learned potential relaxed 48 more starts. DFT relaxed 3 of the proposed structures.", "known_errors": ["Against 9 binding energies of H, O and small molecules on Ru, Rh and Ir, derived from measurements, the mean absolute error was 0.33 eV (29% of the mean size) in rev-vdW-DF2, 0.49 (43%) in r²SCAN+rVV10, 0.33 (29%) in optB88-vdW and 0.29 (25%) in RPBE. In rev-vdW-DF2, all of them were too strong. RPBE's error is mostly that of NH₃ and two alkanes, which it binds too weakly or not at all. In rev-vdW-DF2, 7 differences between them of over 0.2 eV (0.61 on average) were 25% off, and 100% had the right sign. So rev-vdW-DF2 missed our pass mark (0.2 eV and 25%, with differences under 50% off and 85% right in sign). Trends between faces are barely tested. No measured case had a halogen, a precursor or a large ligand, or was on Mo or a compound.", "No measured case had B, Si, P, a bare cluster or a C–C scission, and the error in an energy of formation grows with each atom.", "A random 75 early fragments were searched again, about three times as hard and from another seed. In rev-vdW-DF2 that found a state over 0.1 eV lower (3% of a mean formation energy) in 6 of them, by at most 0.8 eV. The larger ones among them had had about 50 to 65 starts on PET-MAD, where later ones have 112."], "formation_energy_eV": {"reaction": "2 SiH4(g) → Si2* + 4 H2(g)", "rev-vdW-DF2": -0.25, "r²SCAN+rVV10": -0.12, "optB88-vdW": -0.07, "RPBE": -0.04, "range": "0.21 eV, 175% of their mean size (0.18 eV without RPBE)", "signs": "agree"}, "formation_energy_per_atom_eV": {"rev-vdW-DF2": -0.12, "r²SCAN+rVV10": -0.06, "optB88-vdW": -0.04, "RPBE": -0.02}, "in_rev-vdW-DF2": {"bonded": "Si to 3 Al; Si to 4 Al and 1 Cu", "bonds_to_the_slab_Å": {"Si1–Al(s)": [2.52, 2.62, 2.65], "Si2–Cu(s)": [2.45], "Si2–Al(s)": [2.56, 2.56, 2.66, 2.68]}, "own_bonds_Å": {"Si1–Si2": 2.49}, "bader_charge_e": -2.0, "bader_charges_e": {"Si1": -1.01, "Si2": -0.98}, "work_function_eV": {"clean": 4.06, "with_it": 4.39}, "d_band_centre_of_the_bonded_atoms_when_clean_eV": -3.8, "largest_move_of_a_slab_atom_Å": 0.43, "wavenumbers_cm-1": "140 162 215 220 240 315", "structure_Å": "Si1 0.00 0.00 2.06; Si2 -0.47 2.35 1.40; Al(s) 0.56 -1.57 0.05; Al(s) 1.64 1.14 0.32; Al(s) -1.52 0.27 0.07; Cu(s) -0.37 2.31 -1.05; Al(s) 0.75 4.28 0.25; Al(s) -2.51 3.27 0.15"}, "doubts": ["Some of these results are doubtful; see the notes after them."], "notes_on_the_results": {"doubts": ["In DFT 2 of its 3 starts didn't stay whole, and the lowest of those became 2 Si*, so this minimum may be a high and short-lived one, whose energy is no guide to how strongly the face binds it."]}, "run_times": ["a search for a fragment's poses with the learned potential PET-MAD (90 atoms): 119 s on 16 vCPUs (Intel Xeon).", "relaxations with a learned potential, and not DFT (90 atoms): 6 s on one shared H100.", "rev-vdW-DF2 relaxation of a slab, 4 runs (88 to 90 atoms): 45 to 494 s each on 16 vCPUs (AMD EPYC, Intel Xeon).", "rev-vdW-DF2 single point on a slab, with a search for lower electronic states, 3 runs (88 to 90 atoms): 23 to 221 s each on 16 vCPUs (AMD EPYC).", "r²SCAN+rVV10 single point on a slab, with a search for lower electronic states, 2 runs (88 to 90 atoms): 96 to 123 s each on 16 vCPUs (AMD EPYC).", "optB88-vdW single point on a slab, with a search for lower electronic states, 2 runs (88 to 90 atoms): 29 to 31 s each on 16 vCPUs (AMD EPYC).", "RPBE single point on a slab, with a search for lower electronic states, 2 runs (88 to 90 atoms): 28 to 40 s each on 16 vCPUs (AMD EPYC, Intel Xeon).", "rev-vdW-DF2 force constants of an adsorbate by finite differences in the DFT code (90 atoms): 256 s on 16 vCPUs (AMD EPYC)."]}